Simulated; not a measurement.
{"formula": "BiCrF5", "space_group": "C2/c", "property": "relaxed structure and formation energy", "method": {"name": "r²SCAN+U (U = 1 eV on Cr)", "program": "dft", "known_error": "On oxides and halides with a U in our tests, it missed measured formation enthalpies by 0.03 eV per atom and volumes by 1% on average. Its competing phases and elements may have used any of our builds. Put on one zero, their energies agreed within 0.13 meV per atom in nine of ten, but about one magnetic run in fifty ended in another state."}, "notes": ["A learned potential took the relaxation's first steps, and DFT finished it. No distortion of lower symmetry was looked for, except any that an order of spins or orbitals brings, so the crystal may be unstable against one.", "The values with spin–orbit coupling rest on a further run, with no atom moved and the spins started along c. All the others leave it out. In our tests on four compounds of Pb, formation energies lay 0.12 eV per atom below measured enthalpies on average without the coupling, and 0.03 below with it.", "The hull is built from a list of measured and predicted phases of these elements, in the same method. Most of those were relaxed by a learned potential and then loosely by DFT, which in a few left the potential's cell as it was.", "The energies of the metals with a U, and of O₂, F₂ and Cl₂, each have a shift that is fitted to measured formation enthalpies.", "In our tests on fluorides of Cr and Co, the method favoured the metal's higher valence by about 0.2 eV per metal atom, which bears on the energy above the hull.", "A label such as F1 counts that element's sites, in the structure's order.", "The formation energy is relative to rhombohedral Bi, Cr's fitted energy and F₂'s fitted energy.", "Our list of phases has no other structure of this formula, so none was compared.", "Its gap is called direct or indirect in the zone of the magnetic cell, which is twice as large as the crystal's primitive cell and folds its bands.", "In our tests on five chlorides and bromides, the gap in r²SCAN with a U was up to 1.5 eV too narrow. We have tested no fluoride, whose gap may be several eV too narrow.", "With spin–orbit coupling a gap in r²SCAN+U is usually too narrow, so it needn't be nearer the real one than the gap without.", "r²SCAN+U can choose the wrong magnetic order, or give one to a crystal that really has none."], "caution": "Some of these results are doubtful; see the notes after them.", "structure": {"cell": {"a": 9.121, "b": 7.379, "c": 7.493, "beta": 113.82}, "sites": [["Bi", "4e", 0, 0.4485, 0.25], ["Cr", "4a", 0, 0, 0], ["F", "4e", 0, 0.0986, 0.25], ["F", "8f", 0.0011, 0.3264, 0.945], ["F", "8f", 0.2351, 0.0117, 0.6198]], "relaxed_in": "r²SCAN+U (U = 1 eV on Cr)", "before_relaxation": {"source": "a calculated one from the Alexandria database", "space_group": "C2/c", "cell": {"a": 9.259, "b": 7.381, "c": 7.611, "beta": 113.77}, "sites": [["Bi", "4e", 0, 0.4478, 0.25], ["Cr", "4a", 0, 0, 0], ["F", "4e", 0, 0.1076, 0.25], ["F", "8f", 0.007, 0.3238, 0.9535], ["F", "8f", 0.2359, 0.0234, 0.6249]]}}, "values": {"formation_energy_eV_per_atom": -2.605, "energy_above_hull_meV_per_atom": 136, "band_gap_eV": 2.14, "gap_is_direct": true, "least_direct_gap_eV": 2.14, "density_g_per_cm3": 5.13, "volume_Å3_per_atom": 16.48, "magnetic_order": "antiferromagnetic", "kind_of_order_is_decided_in_this_method": true, "net_moment_μB_per_formula_unit": 0.0, "formation_energy_with_spin_orbit_eV_per_atom": -2.521, "band_gap_with_spin_orbit_eV": 1.53, "dimensions_of_bonding": 3, "is_polar": false, "nearest_neighbours_Å": {"Cr–F": 1.96, "Bi–F": 2.21}, "neighbours": {"Bi": "7 F at 2.21 to 2.58 Å", "Cr": "6 F (2 at 1.96, 2 at 2.01 and 2 at 2.44 Å) [CrF₆ octahedron, uneven bonds, angles 79 to 101°]", "F1": "2 Cr at 2.01 Å (138° apart) and 1 Bi at 2.58 Å", "F2": "2 Bi at 2.21 and 2.46 Å and 1 Cr at 2.44 Å", "F3": "1 Cr at 1.96 Å and 1 Bi at 2.23 Å (Cr–F–Bi 175°)"}, "shortest_distances_of_other_pairs_Å": {"Cr–Cr": 3.75, "Bi–Cr": 3.8, "Bi–Bi": 3.82}, "lowest_mixture_of_other_formulas": [{"formula": "CrF3", "space_group": "R-3c", "share_of_atoms": 0.571, "formation_energy_eV_per_atom": -3.044, "structure_is_from": "the Materials Project"}, {"formula": "BiF3", "space_group": "Pnma", "share_of_atoms": 0.381, "formation_energy_eV_per_atom": -2.628, "structure_is_from": "the Materials Project"}, {"formula": "Bi", "share_of_atoms": 0.048}], "energy_above_that_mixture_meV_per_atom": 136}, "notes_on_the_results": {"notes": ["Through its 7 F, Bi shares edges with 2 Bi and 2 Cr, and corners with 4 Cr. Through its 6 F, Cr shares edges with 2 Bi, and corners with 4 Bi and 2 Cr (Cr–F–Cr 138°).", "Occupations of the d shells' natural orbitals, out of 1 for each spin, with U = 1 eV on Cr: Cr, majority 0.99, 0.98 × 2, 0.94, 0.17 and minority 0.13, 0.06, 0.05, 0.04, 0.03.", "The electrons with a U may settle in several states, and this is the lowest that a search found in this cell."]}, "run_times": {"relaxation_and_ground_state": ["The learned potential PET-OMat, first guess at the structure, which DFT may not use (14 atoms): 7 s on 4 vCPUs (Intel Xeon).", "r²SCAN+U single point, 8 runs (14 atoms, spin-polarised): from 11 s (48 k-points, light settings) to 16 s (45 k-points, light settings) on 4 vCPUs (AMD EPYC), summing to 1.8 min.", "r²SCAN+U single point, 10 runs (spin-polarised, light settings): from 7 s to 17 s (both of those: 28 atoms, 24 k-points) on 16 vCPUs (AMD EPYC), summing to 1.9 min.", "r²SCAN+U search for the lowest filling of the orbitals, 2 runs (spin-polarised, light settings): 21 s (14 atoms, 12 k-points) and 22 s (28 atoms, 6 k-points) on 4 vCPUs (AMD EPYC).", "r²SCAN+U relaxation, 5 runs (spin-polarised): from 14 s (14 atoms, 192 k-points, 2 steps) to 35 s (28 atoms, 96 k-points, 3 steps) on 16 vCPUs (AMD EPYC), summing to 1.7 min.", "r²SCAN+U single point with band energies, 3 runs (28 atoms, spin-polarised): from 16 s (18 k-points, bands at 12 k-points) to 76 s (96 k-points, bands at 113 k-points) on 16 vCPUs (AMD EPYC), summing to 2.7 min.", "r²SCAN+U+SOC single point with band energies, 2 runs (28 atoms, 18 k-points): 38 s (bands at 12 k-points) and 47 s (with a search for the band edges over many further k-points) on 16 vCPUs (AMD EPYC).", "Together these used 2.2 vCPU-hours."]}}